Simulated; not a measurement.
{"material": "amorphous SiO₂/largely crystalline HfO₂ with an oxide layer of 75% P and 25% Zr", "family": "dipole layers between amorphous silica and largely crystalline hafnia", "design": {"dopant": "Zr", "codopant": "P", "share": 75}, "added_cations_1e14_per_cm2": {"P": 5.44, "Zr": 1.81}, "method": "Learned potentials made this structure. NEP89 quenched the two films, and PET-MAD relaxed them, and then, with every mass set to 25 u, melted the middle of the stack at 5000 K, held it at 3200 K for 4.5 ps, cooled it to 1400 K in 9 ps and then to 100 K, and relaxed it. r²SCAN at 500 eV (PAW, Γ point, dipole correction) then relaxed it for up to 12 steps, towards 0.12 eV/Å. Atoms tagged 0 stayed where the potentials put them, and those tagged 2 moved as one body. The undoped stacks' and crystalline oxides' values were calculated beforehand in the DFT code, with the same PAW files. A threshold shift is the vacuum step of a blank, which is the same stack with a layer of HfO₂, less this stack's. In trials with P alone, no chain of bonds joined the silica to the hafnia in 3 of 16 cells. The shift of such a cell is that of two separate faces with the oxide between them, and not of a bonded gate stack.", "check_against_measurements": "This method missed its check: for six elements, differences between mean shifts were 0.32 V off, where 0.25 was allowed and predicting no change gives 0.44. That supports a large change's direction, and not its size. The other quantities are unchecked. No measured shift was compared for P. No measured shift was compared for Zr.", "limits": "There is no silicon channel, gate metal or fixed charge, and the layer was put at the interface by hand. The potentials have no explicit long-range electrostatics. PET-MAD's energies favour large dipoles more than r²SCAN's do, so it probably exaggerates differences between layers. The slab's free faces can set its gap. The melt's height is fixed by an assumed volume for each oxide, which the added thickness mostly repeats.", "note": "This is one small glass. Its step scatters from glass to glass by 0.6 to 1.2 V, depending on the layer, so only the mean of many is a prediction. A state's shares are as the DFT code divides it among the atoms, and another division would give other shares.", "zero_of_the_shifts": "The blank only adds HfO₂ to HfO₂, which should shift nothing, yet its vacuum step lies 0.26 ± 0.05 V from that of the stack with no layer, for an unknown cause. So the zero of these shifts is unsure by about that much, and those from the blank were mostly more negative than the measured ones.", "threshold_shift_of_all_cells_V": {"mean": -0.471, "standard_error": 0.108, "cells": 128, "mean_from_the_stack_with_no_layer": -0.206}, "r2SCAN": {"vacuum_step_hafnia_less_silica_eV": -0.521, "slab_gap_eV": 4.211, "highest_filled_state_shares": {"O": 0.95, "Si": 0.0, "Hf": 0.05, "P": 0.0, "Zr": 0.0}, "lowest_empty_state_shares": {"O": 0.58, "Si": 0.42, "Hf": 0.0, "P": 0.0, "Zr": 0.0}, "threshold_shift_V": -0.363, "largest_force_left_eV_per_angstrom": 0.302, "dopants": {"P": {"effective_coordination_number": 3.92, "oxygen_bond_angstrom": 1.537, "share_of_its_oxygens_on_Si": 0.05, "share_of_its_oxygens_on_Hf": 0.43}, "Zr": {"effective_coordination_number": 4.85, "oxygen_bond_angstrom": 2.05, "share_of_its_oxygens_on_Si": 0.1, "share_of_its_oxygens_on_Hf": 0.3}}, "Si_O_Si_bridges": 47, "oxygens_on_one_Si": 2, "O_O_bonds": 0}, "structure_from_the_learned_potentials": {"cell_angstrom": [10.5, 10.5, 30.0], "elements": "O Si O O O O Si O O O Si O O Si O O Si Si Si O O Si O O O Si Si O Si O O O Si O O Si Si O O Si O Si O Si O O O O Si Si O O Si O O Si O O Si O O O O O O O Si O O O Si O O O Hf O O O O O Hf O O Hf O O Hf O O O Hf O O O Hf O O O Hf O Hf O O O O O O O O O O O Hf O O Hf Hf Hf O O Hf O O Hf Hf Hf Hf Hf Hf Hf O O O Hf Hf Hf O O O O O O Hf O O O P O O O O O P O P O O O O O O O O P O P O Zr Zr O P", "tags": "010010001011001101110100101100110100100110001000000100100001011101101111112212221112112212212112212111222112122222112122222121222111111121111212111111111111111111111111111", "positions_angstrom": [[7.891, 5.193, 6.312], [9.358, 1.761, 10.373], [6.822, 0.282, 8.042], [1.609, 0.13, 7.993], [1.879, 1.591, 10.271], [0.536, 1.276, 5.871], [8.693, 3.921, 6.977], [8.406, 7.182, 8.014], [0.935, 8.649, 11.576], [0.491, 7.145, 7.906], [8.909, 4.665, 10.088], [7.825, 1.711, 9.853], [2.058, 3.404, 5.363], [9.74, 7.282, 8.952], [9.754, 6.076, 10.078], [7.055, 8.871, 9.867], [4.563, 2.6, 8.251], [2.409, 7.928, 11.855], [3.587, 4.956, 12.4], [7.409, 5.018, 10.597], [5.439, 8.671, 7.746], [10.005, 9.312, 11.159], [3.94, 5.146, 5.224], [1.858, 6.798, 5.633], [5.036, 5.021, 11.677], [4.308, 0.776, 5.922], [6.114, 5.916, 10.916], [9.822, 0.458, 11.242], [6.03, 9.64, 8.896], [7.02, 7.79, 5.84], [3.635, 9.002, 11.881], [4.011, 1.136, 11.826], [7.302, 1.797, 8.308], [9.813, 8.74, 9.637], [4.41, 7.724, 5.478], [0.564, 7.515, 6.31], [7.127, 8.703, 11.494], [9.622, 7.086, 5.682], [4.414, 2.258, 5.174], [3.178, 2.264, 10.996], [1.633, 3.082, 15.025], [1.221, 1.483, 8.795], [6.127, 2.892, 8.349], [3.434, 6.524, 5.96], [3.894, 4.799, 13.975], [3.928, 3.719, 7.296], [5.436, 10.142, 5.565], [4.317, 1.161, 7.514], [8.194, 6.815, 6.433], [3.628, 3.622, 5.708], [8.135, 2.38, 7.024], [2.712, 6.287, 12.042], [0.884, 2.815, 6.292], [3.536, 6.479, 7.57], [10.135, 1.539, 8.976], [1.424, 10.497, 6.371], [8.848, 4.271, 8.537], [2.868, 0.084, 5.634], [5.616, 8.594, 6.129], [9.528, 3.344, 10.876], [0.703, 9.109, 6.052], [6.539, 7.213, 11.782], [2.854, 3.58, 11.879], [4.824, 10.176, 9.824], [10.112, 3.799, 6.203], [4.036, 2.772, 9.735], [3.896, 6.957, 9.038], [1.507, 2.741, 7.808], [2.837, 7.609, 9.96], [8.67, 8.789, 11.978], [4.628, 10.175, 11.46], [5.307, 6.415, 9.539], [3.095, 0.894, 21.143], [5.422, 1.556, 19.033], [10.099, 0.62, 23.297], [8.351, 10.004, 23.01], [10.282, 0.781, 21.184], [6.599, 9.682, 24.822], [8.35, 7.28, 22.818], [8.347, 2.03, 22.811], [6.136, 2.015, 17.173], [6.771, 0.575, 15.468], [1.066, 9.663, 18.07], [4.848, 8.534, 24.399], [7.992, 3.673, 19.885], [8.345, 0.509, 19.495], [1.348, 8.536, 24.403], [1.347, 4.757, 23.013], [2.886, 8.527, 20.798], [4.848, 10.005, 23.007], [8.348, 3.281, 24.397], [5.031, 4.093, 20.137], [8.349, 4.755, 23.01], [6.496, 10.478, 17.689], [8.223, 7.441, 20.669], [3.1, 1.989, 24.766], [3.103, 7.24, 24.775], [10.427, 3.173, 20.465], [6.598, 5.869, 23.301], [6.497, 8.722, 21.175], [9.931, 4.849, 19.478], [10.14, 8.509, 20.271], [4.846, 4.757, 23.011], [6.595, 7.241, 24.77], [6.597, 1.989, 24.764], [4.897, 6.494, 18.879], [1.452, 8.522, 15.883], [4.844, 7.281, 22.815], [1.292, 5.712, 19.435], [4.846, 2.03, 22.81], [10.095, 1.988, 24.769], [1.348, 10.006, 23.01], [3.098, 0.62, 23.295], [1.345, 7.283, 22.82], [3.247, 4.638, 17.424], [8.65, 2.003, 20.76], [8.35, 8.533, 24.401], [3.243, 4.976, 19.381], [3.097, 9.682, 24.823], [1.345, 2.033, 22.813], [4.847, 3.281, 24.396], [10.1, 9.68, 24.826], [10.096, 7.238, 24.779], [1.314, 7.392, 20.73], [10.098, 5.871, 23.304], [1.405, 1.69, 20.262], [1.346, 3.284, 24.399], [6.6, 0.618, 23.295], [3.097, 5.872, 23.303], [6.507, 10.164, 19.736], [9.945, 6.08, 21.19], [2.713, 3.251, 20.264], [6.549, 1.145, 21.221], [6.585, 4.986, 19.184], [4.711, 7.653, 20.738], [4.594, 2.224, 20.712], [6.597, 4.43, 24.824], [6.589, 6.146, 21.076], [10.164, 3.764, 17.665], [8.34, 6.075, 19.079], [4.875, 9.039, 19.18], [10.098, 4.429, 24.826], [9.523, 9.6, 18.555], [3.096, 4.43, 24.826], [8.609, 9.666, 16.639], [7.814, 8.621, 19.058], [1.004, 1.68, 15.056], [2.184, 8.121, 13.605], [6.103, 9.83, 12.092], [1.602, 6.165, 15.114], [3.22, 6.082, 21.143], [10.43, 7.585, 17.697], [3.116, 0.925, 17.084], [4.138, 1.939, 16.512], [1.245, 8.279, 17.454], [6.29, 8.583, 16.214], [10.169, 1.913, 15.896], [3.698, 7.413, 15.563], [3.714, 10.025, 16.987], [10.37, 1.363, 18.359], [8.221, 2.179, 17.287], [0.761, 1.008, 13.797], [6.213, 3.956, 17.535], [7.113, 9.894, 16.372], [2.526, 7.618, 17.968], [9.717, 2.332, 17.358], [2.578, 1.36, 18.423], [2.773, 4.586, 15.57], [4.568, 8.199, 17.4], [1.926, 0.847, 16.037], [2.29, 7.535, 14.974]]}, "structure_after_r2SCAN": {"cell_angstrom": [10.5, 10.5, 30.0], "elements": "O Si O O O O Si O O O Si O O Si O O Si Si Si O O Si O O O Si Si O Si O O O Si O O Si Si O O Si O Si O Si O O O O Si Si O O Si O O Si O O Si O O O O O O O Si O O O Si O O O Hf O O O O O Hf O O Hf O O Hf O O O Hf O O O Hf O O O Hf O Hf O O O O O O O O O O O Hf O O Hf Hf Hf O O Hf O O Hf Hf Hf Hf Hf Hf Hf O O O Hf Hf Hf O O O O O O Hf O O O P O O O O O P O P O O O O O O O O P O P O Zr Zr O P", "tags": "010010001011001101110100101100110100100110001000000100100001011101101111112212221112112212212112212111222112122222112122222121222111111121111212111111111111111111111111111", "positions_angstrom": [[7.891, 5.193, 6.312], [9.351, 1.779, 10.382], [6.822, 0.282, 8.042], [1.609, 0.13, 7.993], [1.883, 1.602, 10.265], [0.536, 1.276, 5.871], [8.693, 3.921, 6.977], [8.406, 7.182, 8.014], [0.876, 8.638, 11.494], [0.491, 7.145, 7.906], [8.861, 4.672, 10.094], [7.822, 1.722, 9.849], [2.058, 3.404, 5.363], [9.74, 7.282, 8.952], [9.708, 6.086, 10.085], [7.024, 8.846, 9.872], [4.563, 2.6, 8.251], [2.338, 7.931, 11.843], [3.497, 4.956, 12.514], [7.345, 4.989, 10.607], [5.439, 8.671, 7.746], [9.951, 9.313, 11.118], [3.94, 5.146, 5.224], [1.858, 6.798, 5.633], [5.028, 5.025, 11.937], [4.308, 0.776, 5.922], [6.048, 5.856, 11.025], [9.806, 0.446, 11.201], [6.03, 9.64, 8.896], [7.02, 7.79, 5.84], [3.582, 8.986, 11.859], [3.985, 1.125, 11.821], [7.302, 1.797, 8.308], [9.758, 8.757, 9.593], [4.41, 7.724, 5.478], [0.564, 7.515, 6.31], [7.087, 8.681, 11.498], [9.622, 7.086, 5.682], [4.414, 2.258, 5.174], [3.178, 2.274, 10.996], [0.667, 3.562, 14.914], [1.221, 1.483, 8.795], [6.127, 2.892, 8.349], [3.434, 6.524, 5.96], [3.532, 4.772, 14.113], [3.928, 3.719, 7.296], [5.436, 10.142, 5.565], [4.317, 1.161, 7.514], [8.194, 6.815, 6.433], [3.628, 3.622, 5.708], [8.135, 2.38, 7.024], [2.685, 6.309, 12.072], [0.884, 2.815, 6.292], [3.536, 6.479, 7.57], [10.137, 1.568, 8.981], [1.424, 10.497, 6.371], [8.848, 4.271, 8.537], [2.868, 0.084, 5.634], [5.616, 8.594, 6.129], [9.502, 3.363, 10.876], [0.703, 9.109, 6.052], [6.512, 7.193, 11.796], [2.836, 3.59, 11.866], [4.817, 10.174, 9.824], [10.112, 3.799, 6.203], [4.044, 2.78, 9.738], [3.804, 6.868, 9.084], [1.507, 2.741, 7.808], [2.736, 7.576, 9.953], [8.635, 8.786, 11.958], [4.589, 10.158, 11.457], [5.162, 6.284, 9.663], [1.981, 1.434, 21.05], [4.288, 2.084, 18.912], [8.99, 1.199, 23.197], [7.243, 10.583, 22.91], [9.175, 1.336, 21.084], [5.491, 10.261, 24.722], [7.241, 7.86, 22.718], [7.238, 2.61, 22.711], [5.0, 2.53, 17.053], [5.528, 1.093, 15.348], [-0.308, 9.991, 17.368], [3.739, 9.114, 24.299], [6.864, 4.19, 19.747], [7.254, 1.023, 19.392], [0.239, 9.116, 24.303], [0.239, 5.337, 22.913], [1.802, 9.077, 20.688], [3.739, 10.584, 22.908], [7.239, 3.861, 24.297], [3.942, 4.622, 20.085], [7.24, 5.335, 22.911], [5.394, 11.008, 17.583], [7.112, 7.975, 20.547], [1.991, 2.568, 24.666], [1.994, 7.82, 24.675], [9.307, 3.72, 20.319], [5.49, 6.448, 23.202], [5.415, 9.278, 21.075], [8.842, 5.419, 19.333], [9.115, 9.051, 19.958], [3.737, 5.336, 22.911], [5.486, 7.82, 24.67], [5.489, 2.569, 24.664], [3.745, 6.993, 18.798], [0.551, 8.499, 15.543], [3.736, 7.861, 22.715], [0.203, 6.231, 19.387], [3.737, 2.61, 22.711], [8.986, 2.567, 24.67], [0.239, 10.585, 22.91], [1.989, 1.199, 23.196], [0.236, 7.863, 22.72], [2.015, 5.017, 17.437], [7.543, 2.546, 20.646], [7.241, 9.113, 24.301], [2.136, 5.491, 19.331], [1.988, 10.262, 24.723], [0.236, 2.612, 22.713], [3.738, 3.861, 24.296], [8.991, 10.26, 24.726], [8.987, 7.818, 24.679], [0.236, 7.945, 20.608], [8.989, 6.451, 23.204], [0.296, 2.225, 20.178], [0.238, 3.863, 24.299], [5.491, 1.198, 23.195], [1.988, 6.451, 23.203], [5.402, 10.701, 19.626], [8.823, 6.674, 21.072], [1.621, 3.748, 20.153], [5.44, 1.695, 21.104], [5.468, 5.492, 19.078], [3.621, 8.184, 20.65], [3.494, 2.752, 20.618], [5.489, 5.009, 24.724], [5.48, 6.707, 20.956], [9.005, 4.282, 17.58], [7.208, 6.603, 18.974], [3.787, 9.546, 19.083], [8.989, 5.008, 24.727], [8.358, 10.133, 18.333], [1.987, 5.009, 24.726], [7.394, 10.13, 16.432], [6.7, 9.144, 18.925], [-0.09, 2.237, 14.921], [2.003, 8.219, 13.566], [6.058, 9.801, 12.1], [0.925, 6.174, 14.633], [2.11, 6.644, 21.068], [9.378, 7.672, 17.365], [1.937, 1.39, 16.942], [2.924, 2.499, 16.416], [0.065, 8.53, 17.097], [5.049, 9.116, 16.096], [9.091, 2.511, 15.773], [2.778, 7.287, 15.771], [2.616, 10.534, 16.827], [9.243, 1.854, 18.207], [7.094, 2.687, 17.144], [-0.413, 1.612, 13.656], [5.017, 4.469, 17.414], [5.897, 10.403, 16.233], [1.364, 8.208, 17.884], [8.592, 2.855, 17.232], [1.374, 1.726, 18.3], [2.136, 4.748, 15.546], [3.392, 8.676, 17.353], [0.796, 1.303, 15.854], [1.582, 7.531, 14.829]]}, "run_times": ["melt and quench of 2 cells with the learned potential PET-MAD, 64 runs (171 atoms): 2,041 to 5,690 s each on 4 vCPUs (AMD EPYC, Intel Xeon).", "r²SCAN relaxation, 128 runs (171 atoms): 149 to 889 s each on 16 vCPUs (AMD EPYC, Intel Xeon).", "HSE06 single point, 4 runs (171 atoms): 454 to 640 s each on 16 vCPUs (AMD EPYC, Intel Xeon)."]}